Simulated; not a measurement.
{"formula": "NbVMn", "space_group": "Imma", "property": "magnetic ordering temperature, exchange couplings and magnons", "method": {"name": "r²SCAN linear response, with a classical Monte Carlo", "program": "The DFT code and UppASD 6.0.2"}, "notes": ["The spins are turned slightly, with all the electrons free to relax, and the energy is mapped on E = −Σ J e·e over pairs of unit vectors, so a positive J favours parallel spins.", "The Curie–Weiss temperature is much rougher than an ordering temperature, and can have the wrong sign where couplings compete.", "A coupling's neighbours are the number of such pairs that an atom of its first site has, on average.", "The remaining notes are on the crystal's structure and ground state.", "r²SCAN can give a metal moments that are too large, or that the real one lacks, and can choose the wrong order."], "caution": "Some of these results are doubtful; see the notes after them.", "values": {"neel_temperature_K": 759, "mean_field_temperature_K": 1090, "curie_weiss_temperature_K": -181, "model_keeps_the_order": true, "magnon_bandwidth_meV": 1010, "fastest_magnon_speed_km_per_s": 55, "slowest_magnon_speed_km_per_s": 36, "mean_spins_with_what_they_induce_μB": {"V": 0.61, "Mn": 1.15}, "chief_couplings": [{"pair": "V–Mn", "distance_Å": 2.48, "neighbours": 4, "spins": "opposed", "J_meV": -66.1}, {"pair": "V–Mn", "distance_Å": 4.36, "neighbours": 4, "spins": "opposed", "J_meV": -3.8}, {"pair": "Mn–Mn", "distance_Å": 2.53, "neighbours": 2, "spins": "parallel", "J_meV": 31.0}, {"pair": "Mn–Mn", "distance_Å": 4.26, "neighbours": 2, "spins": "opposed", "J_meV": 5.9}, {"pair": "Mn–Mn", "distance_Å": 4.26, "neighbours": 2, "spins": "parallel", "J_meV": -4.0}, {"pair": "Mn–Mn", "distance_Å": 4.95, "neighbours": 2, "spins": "parallel", "J_meV": -15.8}, {"pair": "Mn–Mn", "distance_Å": 4.95, "neighbours": 2, "spins": "opposed", "J_meV": 6.9}, {"pair": "Mn–Mn", "distance_Å": 4.95, "neighbours": 6, "spins": "67% opposed", "J_meV": -5.8}, {"pair": "Mn–Mn", "distance_Å": 5.07, "neighbours": 2, "spins": "parallel", "J_meV": 18.4}, {"pair": "V–V", "distance_Å": 4.95, "neighbours": 4, "spins": "opposed", "J_meV": 5.3}, {"pair": "V–V", "distance_Å": 4.95, "neighbours": 6, "spins": "33% opposed", "J_meV": -0.3}]}, "structure": {"cell": {"a": 4.947, "b": 5.068, "c": 6.935}, "sites": [["Nb", "4e", 0, 0.25, 0.6271], ["V", "4c", 0.25, 0.25, 0.25], ["Mn", "4a", 0, 0, 0]], "relaxed_in": "r²SCAN", "starting_structure": "a calculated one from the Alexandria database"}, "ground_state": {"method": "r²SCAN", "program": "dft", "energy_above_hull_meV_per_atom": 48, "magnetic_order": "antiferromagnetic"}, "notes_on_the_results": {"notes": ["In this calculation it is a metal. The moment on Nb (0.14 μB) counts as induced, and not as a spin. Induced moments are by Hirshfeld's partitioning.", "All of one atom's couplings add up to: V +307, Mn +192 meV. In such a sum each counts as positive where it favours this order. The model fades them out between 12 and 24 Å, and each sum is of the faded ones, though the chief couplings are given whole. Pairs that the crystal's symmetry relates have different couplings in this order, which no Heisenberg model on a rigid lattice would give. The couplings are therefore averaged for all but the magnons, and then add up to: V +307, Mn +268 meV. In the model, parallel spins lie 191 meV per spin above this order, with the structure held.", "In the model this order is stable against every small turn, so no spiral, canting or other order lies lower.", "Moments this small change their size as they turn, which the model leaves out, so the temperatures may be wrong by a factor of two or more.", "The magnons are from linear spin-wave theory without anisotropy. The higher magnons would be broadened by the electrons' spin flips. The model holds these small moments at a fixed size, so its magnons may be far off.", "The response is on a k-mesh of 500 points, with a smearing of 0.1 eV.", "A metal's distant couplings converge slowly. In our test on 142 metals of up to 16 atoms, by the force theorem, a k-mesh 1.5 times as fine, with the couplings faded out by 36 Å, changed the mean-field temperature by a median 1%. It changed those stiffnesses and magnon speeds that we would give as values by a median 3%, and one in ten by over 14%, and it reversed the order's stability against small turns in 9 of the metals.", "The remaining notes are on the crystal's structure and ground state.", "In its magnetic order, a distortion strains the crystal by up to 0.4%, which is averaged out in the structure that is given."]}, "run_times": {"this_property": ["r²SCAN single point (12 atoms, 96 k-points, spin-polarised, light settings): 23 s on 4 vCPUs (Intel Xeon).", "r²SCAN single point with exchange couplings (12 atoms, 500 k-points, spin-polarised): 24 min on 16 vCPUs (Intel Xeon).", "UppASD, classical Heisenberg Monte Carlo temperature scan with the model's ground state and spin waves (6 spins and 5,966 couplings per cell, supercells of some thousands of spins): 5.7 min on 4 vCPUs (AMD EPYC).", "Together these used 6.7 vCPU-hours."]}}